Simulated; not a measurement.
{"material": "amorphous SiO₂/largely crystalline HfO₂ with an oxide layer of 50% Be and 50% Ra", "family": "dipole layers between amorphous silica and largely crystalline hafnia", "design": {"dopant": "Ra", "codopant": "Be", "share": 50}, "added_cations_1e14_per_cm2": {"Be": 3.63, "Ra": 3.63}, "method": "Learned potentials made this structure. NEP89 quenched the two films, and PET-MAD relaxed them, and then, with every mass set to 25 u, melted the middle of the stack at 5000 K, held it at 3200 K for 4.5 ps, cooled it to 1400 K in 9 ps and then to 100 K, and relaxed it. r²SCAN at 500 eV (PAW, Γ point, dipole correction) then relaxed it for up to 12 steps, towards 0.12 eV/Å. Atoms tagged 0 stayed where the potentials put them, and those tagged 2 moved as one body. The undoped stacks' and crystalline oxides' values were calculated beforehand in the DFT code, with the same PAW files. A threshold shift is the vacuum step of a blank, which is the same stack with a layer of HfO₂, less this stack's.", "check_against_measurements": "This method missed its check: for six elements, differences between mean shifts were 0.32 V off, where 0.25 was allowed and predicting no change gives 0.44. That supports a large change's direction, and not its size. The other quantities are unchecked. No measured shift was compared for Be. No measured shift was compared for Ra.", "limits": "There is no silicon channel, gate metal or fixed charge, and the layer was put at the interface by hand. The potentials have no explicit long-range electrostatics. PET-MAD's energies favour large dipoles more than r²SCAN's do, so it probably exaggerates differences between layers. The slab's free faces can set its gap. The melt's height is fixed by an assumed volume for each oxide, which the added thickness mostly repeats.", "note": "This is one small glass. Its step scatters from glass to glass by 0.6 to 1.2 V, depending on the layer, so only the mean of many is a prediction. A state's shares are as the DFT code divides it among the atoms, and another division would give other shares.", "zero_of_the_shifts": "The blank only adds HfO₂ to HfO₂, which should shift nothing, yet its vacuum step lies 0.26 ± 0.05 V from that of the stack with no layer, for an unknown cause. So the zero of these shifts is unsure by about that much, and those from the blank were mostly more negative than the measured ones.", "threshold_shift_of_all_cells_V": {"mean": -0.628, "standard_error": 0.077, "cells": 128, "mean_from_the_stack_with_no_layer": -0.363}, "r2SCAN": {"vacuum_step_hafnia_less_silica_eV": -1.533, "slab_gap_eV": 3.749, "highest_filled_state_shares": {"Si": 0.0, "O": 0.94, "Hf": 0.04, "Ra": 0.02, "Be": 0.0}, "lowest_empty_state_shares": {"Si": 0.0, "O": 0.4, "Hf": 0.6, "Ra": 0.0, "Be": 0.0}, "threshold_shift_V": -0.384, "largest_force_left_eV_per_angstrom": 0.089, "dopants": {"Be": {"effective_coordination_number": 3.41, "oxygen_bond_angstrom": 1.598, "share_of_its_oxygens_on_Si": 0.42, "share_of_its_oxygens_on_Hf": 0.75}, "Ra": {"effective_coordination_number": 6.55, "oxygen_bond_angstrom": 2.786, "share_of_its_oxygens_on_Si": 0.25, "share_of_its_oxygens_on_Hf": 0.79}}, "Si_O_Si_bridges": 44, "oxygens_on_one_Si": 8, "O_O_bonds": 0}, "structure_from_the_learned_potentials": {"cell_angstrom": [10.5, 10.5, 29.0], "elements": "Si Si O O Si O Si O O O O O Si O O O Si O O O O Si O O Si O O O O O Si O O O O O O Si O O Si O O O Si O O O O O O Si O Si O O O Si O Si Si O Si Si Si Si Si O Si O Si O O O O Hf O Hf O O Hf O O Hf Hf Hf O Hf Hf O Hf O O O O O O O O Hf Hf O O O Hf Hf O Hf O O O O O Hf O O Hf Hf O O O Hf O O O O O Hf O O O Hf Hf O O O O Hf Hf Hf O O O O Ra Ra O O O O O Be Ra Be Ra O Be O O Be", "tags": "1110110010101001010011110011100110001110111001110010000001111010000001102221222211111211211112222121222122122211211222111121112111222122112121211111111111111111", "positions_angstrom": [[6.017, 8.603, 10.741], [1.342, 5.295, 11.188], [6.567, 7.273, 10.077], [8.092, 8.083, 7.838], [0.272, 2.9, 9.235], [0.859, 4.604, 12.562], [3.524, 4.917, 7.863], [3.116, 3.634, 6.919], [0.156, 9.706, 11.528], [4.098, 6.416, 5.372], [4.103, 3.023, 11.437], [0.769, 2.7, 5.942], [0.506, 8.36, 10.634], [2.774, 8.664, 6.342], [2.64, 6.227, 7.504], [7.664, 1.746, 9.795], [5.498, 5.743, 6.004], [0.691, 4.36, 9.974], [1.29, 6.825, 5.416], [4.812, 10.078, 5.936], [1.832, 8.922, 9.852], [4.17, 4.461, 10.644], [0.316, 1.307, 13.166], [3.413, 0.508, 10.822], [6.309, 0.128, 6.13], [5.06, 5.32, 7.51], [8.583, 9.228, 13.783], [3.032, 5.341, 11.437], [3.368, 4.3, 9.292], [6.863, 2.955, 7.573], [2.055, 2.389, 6.899], [5.135, 1.891, 9.338], [9.608, 7.936, 9.918], [10.346, 6.828, 7.757], [1.585, 2.335, 8.457], [8.13, 5.674, 8.851], [10.468, 1.772, 15.914], [7.309, 0.736, 11.017], [5.908, 1.186, 11.768], [6.619, 6.899, 5.948], [0.957, 1.174, 14.703], [8.68, 1.806, 17.699], [4.442, 8.683, 10.388], [3.594, 10.123, 8.371], [2.75, 7.057, 6.111], [7.866, 5.518, 11.594], [5.684, 4.895, 10.348], [6.936, 9.849, 10.267], [6.418, 1.572, 5.37], [9.166, 7.465, 5.516], [8.58, 0.768, 11.974], [3.431, 10.082, 6.764], [10.021, 4.987, 6.005], [7.791, 7.989, 6.23], [2.642, 0.963, 6.4], [6.151, 4.342, 5.396], [6.517, 0.387, 7.715], [3.267, 9.665, 9.863], [0.981, 6.884, 11.192], [10.203, 0.781, 11.75], [4.617, 1.594, 10.838], [9.66, 3.036, 7.926], [7.108, 5.752, 10.222], [9.029, 7.041, 8.677], [10.364, 6.546, 6.146], [6.956, 3.012, 5.94], [6.589, 1.735, 8.6], [8.534, 3.008, 5.543], [9.867, 3.431, 6.351], [10.475, 1.803, 10.46], [7.142, 8.463, 13.608], [7.341, 9.453, 5.677], [5.889, 7.312, 23.623], [8.282, 9.061, 21.616], [3.082, 0.311, 23.571], [5.332, 3.714, 17.604], [5.56, 2.062, 21.812], [9.698, 0.308, 22.101], [5.889, 0.312, 23.624], [3.032, 9.062, 21.614], [10.338, 6.351, 18.318], [9.614, 3.275, 19.751], [8.901, 10.014, 16.153], [7.888, 1.876, 19.574], [0.085, 5.249, 14.25], [7.033, 9.061, 23.201], [0.588, 4.501, 17.587], [10.491, 2.662, 18.062], [4.447, 7.311, 22.097], [4.034, 3.816, 19.981], [5.398, 9.105, 19.267], [7.032, 9.011, 17.988], [8.94, 4.346, 14.709], [5.56, 5.561, 21.811], [3.031, 2.062, 21.614], [0.64, 0.308, 23.627], [3.031, 5.564, 21.614], [4.19, 9.077, 17.757], [8.33, 3.812, 23.575], [7.107, 5.584, 19.765], [1.785, 5.558, 23.202], [5.889, 3.812, 23.625], [0.31, 9.06, 21.814], [6.844, 0.161, 19.837], [7.034, 5.56, 23.202], [1.784, 2.059, 23.202], [10.344, 7.131, 14.089], [7.034, 2.06, 23.202], [0.639, 3.809, 23.63], [3.08, 3.811, 23.57], [7.737, 1.375, 15.112], [4.218, 7.468, 20.016], [8.281, 2.062, 21.617], [10.134, 8.764, 15.169], [9.504, 0.245, 19.918], [3.081, 7.312, 23.573], [9.697, 7.309, 22.102], [4.448, 3.812, 22.097], [4.115, 0.181, 20.019], [10.321, 7.665, 16.9], [6.722, 3.511, 19.368], [3.499, 5.713, 19.363], [0.309, 5.559, 21.815], [1.634, 1.683, 18.624], [1.767, 6.542, 18.917], [9.79, 7.628, 19.851], [0.309, 2.06, 21.817], [7.206, 3.34, 15.004], [5.441, 5.656, 18.554], [3.362, 4.61, 17.494], [0.641, 7.309, 23.626], [1.786, 9.058, 23.201], [9.697, 3.809, 22.102], [4.699, 1.87, 18.056], [8.33, 7.312, 23.576], [8.33, 0.31, 23.574], [8.432, 5.788, 18.389], [8.318, 9.107, 19.515], [4.449, 0.313, 22.099], [3.382, 1.955, 19.488], [5.559, 9.062, 21.811], [5.21, 2.905, 15.693], [8.281, 5.563, 21.617], [6.867, 7.569, 20.003], [4.426, 0.289, 15.762], [3.618, 3.97, 13.987], [7.004, 4.31, 16.7], [2.407, 1.835, 14.759], [6.338, 4.414, 13.59], [6.451, 9.304, 14.848], [7.261, 6.884, 13.846], [7.799, 10.277, 15.006], [6.719, 6.957, 16.448], [7.204, 5.554, 12.991], [1.802, 9.22, 19.176], [1.697, 5.096, 15.377], [8.946, 1.11, 16.238], [6.166, 8.667, 12.346], [1.117, 10.047, 14.998], [1.971, 4.744, 16.815]]}, "structure_after_r2SCAN": {"cell_angstrom": [10.5, 10.5, 29.0], "elements": "Si Si O O Si O Si O O O O O Si O O O Si O O O O Si O O Si O O O O O Si O O O O O O Si O O Si O O O Si O O O O O O Si O Si O O O Si O Si Si O Si Si Si Si Si O Si O Si O O O O Hf O Hf O O Hf O O Hf Hf Hf O Hf Hf O Hf O O O O O O O O Hf Hf O O O Hf Hf O Hf O O O O O Hf O O Hf Hf O O O Hf O O O O O Hf O O O Hf Hf O O O O Hf Hf Hf O O O O Ra Ra O O O O O Be Ra Be Ra O Be O O Be", "tags": "1110110010101001010011110011100110001110111001110010000001111010000001102221222211111211211112222121222122122211211222111121112111222122112121211111111111111111", "positions_angstrom": [[6.027, 8.526, 10.778], [1.308, 5.234, 11.234], [6.725, 7.204, 10.254], [8.092, 8.083, 7.838], [0.267, 2.879, 9.248], [0.802, 4.475, 12.555], [3.524, 4.917, 7.863], [3.116, 3.634, 6.919], [0.181, 9.662, 11.514], [4.098, 6.416, 5.372], [4.038, 2.956, 11.392], [0.769, 2.7, 5.942], [0.529, 8.304, 10.654], [2.774, 8.664, 6.342], [2.64, 6.227, 7.504], [7.67, 1.689, 9.783], [5.498, 5.743, 6.004], [0.672, 4.337, 9.975], [1.29, 6.825, 5.416], [4.812, 10.078, 5.936], [1.881, 8.83, 9.882], [4.124, 4.433, 10.669], [0.252, 1.199, 13.203], [3.487, 0.397, 10.831], [6.309, 0.128, 6.13], [5.06, 5.32, 7.51], [8.379, 8.89, 13.827], [2.99, 5.278, 11.495], [3.34, 4.33, 9.297], [6.863, 2.955, 7.573], [2.055, 2.389, 6.899], [5.131, 1.89, 9.313], [9.638, 7.91, 9.912], [10.346, 6.828, 7.757], [1.585, 2.335, 8.457], [8.13, 5.674, 8.851], [10.195, 1.348, 15.976], [7.309, 0.678, 11.009], [5.921, 1.177, 11.734], [6.619, 6.899, 5.948], [0.737, 0.85, 14.773], [8.404, 1.285, 17.758], [4.494, 8.552, 10.258], [3.594, 10.123, 8.371], [2.75, 7.057, 6.111], [7.821, 5.164, 11.607], [5.623, 4.903, 10.341], [6.925, 9.78, 10.295], [6.418, 1.572, 5.37], [9.166, 7.465, 5.516], [8.574, 0.675, 11.964], [3.431, 10.082, 6.764], [10.021, 4.987, 6.005], [7.791, 7.989, 6.23], [2.642, 0.963, 6.4], [6.151, 4.342, 5.396], [6.517, 0.387, 7.715], [3.312, 9.578, 9.847], [0.953, 6.832, 11.256], [10.192, 0.72, 11.754], [4.625, 1.559, 10.81], [9.66, 3.036, 7.926], [7.129, 5.638, 10.262], [9.029, 7.041, 8.677], [10.364, 6.546, 6.146], [6.956, 3.012, 5.94], [6.589, 1.735, 8.6], [8.534, 3.008, 5.543], [9.867, 3.431, 6.351], [10.486, 1.766, 10.474], [6.929, 8.153, 13.634], [7.341, 9.453, 5.677], [5.574, 6.662, 23.65], [7.967, 8.411, 21.643], [2.767, -0.339, 23.598], [5.065, 3.125, 17.556], [5.245, 1.412, 21.84], [9.384, -0.342, 22.129], [5.574, -0.338, 23.651], [2.717, 8.412, 21.641], [10.064, 5.818, 18.278], [9.32, 2.685, 19.844], [8.657, 9.59, 16.241], [7.588, 1.246, 19.602], [-0.176, 4.862, 14.231], [6.718, 8.411, 23.228], [0.318, 3.921, 17.658], [10.223, 2.104, 18.143], [4.132, 6.662, 22.124], [3.706, 3.19, 20.009], [5.092, 8.456, 19.266], [6.768, 8.326, 18.027], [8.701, 3.89, 14.621], [5.245, 4.911, 21.838], [2.716, 1.413, 21.642], [0.325, -0.342, 23.654], [2.716, 4.915, 21.642], [3.951, 8.392, 17.733], [8.015, 3.162, 23.603], [6.844, 4.972, 19.724], [1.47, 4.909, 23.229], [5.574, 3.163, 23.652], [-0.005, 8.41, 21.841], [6.559, -0.47, 19.83], [6.719, 4.911, 23.229], [1.47, 1.409, 23.229], [10.027, 6.736, 14.187], [6.719, 1.41, 23.229], [0.324, 3.16, 23.657], [2.765, 3.161, 23.597], [7.515, 0.942, 15.147], [3.922, 6.829, 20.046], [7.966, 1.412, 21.644], [9.89, 8.389, 15.25], [9.202, -0.39, 19.96], [2.766, 6.662, 23.6], [9.382, 6.659, 22.129], [4.133, 3.162, 22.125], [3.832, -0.454, 20.038], [10.118, 7.276, 16.995], [6.438, 2.887, 19.362], [3.204, 5.095, 19.366], [-0.006, 4.909, 21.842], [1.352, 1.091, 18.691], [1.481, 5.93, 18.928], [9.509, 6.978, 19.894], [-0.006, 1.41, 21.844], [6.95, 2.906, 14.961], [5.151, 5.042, 18.571], [3.09, 4.027, 17.464], [0.326, 6.659, 23.654], [1.471, 8.408, 23.228], [9.382, 3.159, 22.13], [4.415, 1.286, 18.039], [8.015, 6.662, 23.603], [8.015, -0.34, 23.601], [8.162, 5.243, 18.363], [8.027, 8.451, 19.538], [4.134, -0.337, 22.126], [3.127, 1.327, 19.495], [5.244, 8.412, 21.838], [4.986, 2.392, 15.643], [7.966, 4.913, 21.644], [6.579, 6.928, 20.061], [4.102, -0.188, 15.772], [3.35, 3.617, 14.011], [6.732, 3.825, 16.677], [2.171, 1.494, 14.973], [6.121, 4.066, 13.57], [6.244, 8.871, 14.94], [6.939, 6.559, 13.734], [7.555, 9.853, 15.096], [6.179, 6.463, 16.376], [7.032, 5.173, 12.976], [1.454, 8.619, 19.241], [1.346, 4.676, 15.451], [8.689, 0.693, 16.274], [6.013, 8.617, 12.383], [0.83, 9.697, 14.916], [1.669, 4.188, 16.843]]}, "run_times": ["melt and quench of 2 cells with the learned potential PET-MAD, 64 runs (160 atoms): 2,158 to 6,108 s each on 4 vCPUs (AMD EPYC, Intel Xeon).", "r²SCAN relaxation, 128 runs (160 atoms): 242 to 1,417 s each on 16 vCPUs (AMD EPYC, Intel Xeon).", "HSE06 single point, 4 runs (160 atoms): 644 to 973 s each on 16 vCPUs (AMD EPYC, Intel Xeon)."]}